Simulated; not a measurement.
{"formula": "TiNbMoMn", "space_group": "F-43m", "property": "relaxed structure and formation energy", "method": {"name": "r²SCAN", "program": "dft", "known_error": "On magnetic metals in our tests, it missed measured formation enthalpies by 0.08 eV per atom and volumes by 2% on average. Its competing phases and elements may have used any of our builds. Put on one zero, their energies agreed within 0.13 meV per atom in nine of ten, but about one magnetic run in fifty ended in another state."}, "notes": ["A learned potential took the relaxation's first steps, and DFT finished it. No distortion of lower symmetry was looked for, except any that an order of spins or orbitals brings, so the crystal may be unstable against one.", "The hull is built from a list of measured and predicted phases of these elements, in the same method. Most of those were relaxed by a learned potential and then loosely by DFT, which in a few left the potential's cell as it was.", "In our tests the cohesive energies of 22 transition metals missed by 0.4 eV per atom on average, and a compound carries its elements' errors in proportion.", "The states at the Fermi level are averaged over about 0.1 eV.", "Our list of phases has no other structure of this formula, so none was compared.", "r²SCAN can give a metal moments that are too large, or that the real one lacks, and can choose the wrong order."], "caution": "Some of these results are doubtful; see the notes after them.", "values": {"formation_energy_eV_per_atom": -0.055, "energy_above_hull_meV_per_atom": 72, "cohesive_energy_eV_per_atom": 5.05, "band_gap_eV": 0.0, "states_at_fermi_level_per_eV_per_atom": 1.06, "unenhanced_sommerfeld_coefficient_mJ_per_K2_per_mol_of_atoms": 2.49, "density_g_per_cm3": 7.73, "volume_Å3_per_atom": 15.66, "magnetic_order": "antiferromagnetic", "kind_of_order_is_decided_in_this_method": false, "net_moment_μB_per_formula_unit": 0.0, "dimensions_of_bonding": 3, "is_polar": false, "nearest_neighbours_Å": {"Nb–Mo": 2.73, "Ti–Mn": 2.73, "Ti–Mo": 2.73}, "neighbours": {"Ti": "4 Mo at 2.73 Å, 4 Mn at 2.73 Å and 6 Nb at 3.15 Å", "Nb": "4 Mo at 2.73 Å, 4 Mn at 2.73 Å and 6 Ti at 3.15 Å", "Mo": "4 Ti at 2.73 Å, 4 Nb at 2.73 Å and 6 Mn at 3.15 Å", "Mn": "4 Ti at 2.73 Å, 4 Nb at 2.73 Å and 6 Mo at 3.15 Å"}, "lowest_mixture_of_other_formulas": [{"formula": "TiMn", "space_group": "Pm-3m", "share_of_atoms": 0.5, "formation_energy_eV_per_atom": -0.124, "structure_is_by_analogy": true}, {"formula": "NbMo", "space_group": "Pm-3m", "share_of_atoms": 0.5, "formation_energy_eV_per_atom": -0.13, "structure_is_from": "OQMD"}], "energy_above_that_mixture_meV_per_atom": 72}, "structure": {"cell": {"a": 6.304}, "sites": [["Ti", "4a", 0, 0, 0], ["Nb", "4b", 0.5, 0.5, 0.5], ["Mo", "4c", 0.25, 0.25, 0.25], ["Mn", "4d", 0.75, 0.75, 0.75]], "relaxed_in": "r²SCAN", "before_relaxation": {"source": "a calculated one from the Alexandria database", "space_group": "F-43m", "cell": {"a": 6.243}, "sites": [["Ti", "4a", 0, 0, 0], ["Nb", "4b", 0.5, 0.5, 0.5], ["Mo", "4c", 0.25, 0.25, 0.25], ["Mn", "4d", 0.75, 0.75, 0.75]]}}, "notes_on_the_results": {"notes": ["The formation energy is relative to ω-Ti (lower in r²SCAN than its usual form), bcc Nb, bcc Mo and antiferromagnetic δ-Mn (lower in r²SCAN than its usual form).", "The magnetic order is undecided, since the lowest states are too close to rank with confidence.", "In its magnetic order, a distortion strains the crystal by up to 1.0%, which is averaged out in the structure that is given."]}, "run_times": {"relaxation_and_ground_state": ["The learned potential PET-OMat, first guess at the structure, which DFT may not use (4 atoms): 8 s on 4 vCPUs (AMD EPYC).", "r²SCAN single point, 4 runs (4 atoms, spin-polarised): from 6 s (6×6×6 k-mesh) to 14 s (8×8×8 k-mesh, light settings) on 4 vCPUs (AMD EPYC), summing to 44 s.", "r²SCAN relaxation (4 atoms, 9×9×9 k-mesh, spin-polarised, 5 steps): 9 s on 4 vCPUs (AMD EPYC).", "r²SCAN relaxation, 4 runs (spin-polarised): from 13 s (4 atoms, 15×15×15 k-mesh, 5 steps) to 33 s (8 atoms, 1,728 k-points, 4 steps) on 16 vCPUs (AMD EPYC), summing to 79 s.", "r²SCAN single point, 8 runs (light settings): from 5 s (4 atoms, 8×8×8 k-mesh) to 19 s (16 atoms, 128 k-points, spin-polarised) on 4 vCPUs (AMD EPYC), summing to 99 s.", "r²SCAN single point (8 atoms, 1,728 k-points, spin-polarised): 25 s on 16 vCPUs (AMD EPYC).", "r²SCAN single point with band energies (8 atoms, 1,728 k-points, bands at 186 k-points, spin-polarised): 38 s on 16 vCPUs (AMD EPYC).", "Together these used 49 vCPU-minutes."]}}